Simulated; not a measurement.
{"formula": "Hg2SeS", "space_group": "I-42d", "property": "phonon spectrum", "method": {"name": "harmonic phonons by finite displacements in r²SCAN+rVV10", "program": "Our DFT code for the forces and phonopy 4.13 for the interpolation, with our own scripts for the force constants and sums", "known_error": "In our tests of r²SCAN, 11 of 136 crystals with a measured structure had an imaginary mode, and in 7 crystals whose lowest mode was at 20i to 73i cm⁻¹, VASP's lay within 9 cm⁻¹ of it."}, "notes": ["The electrons are smeared by 0.15 eV, which weakens any anomaly that comes from the Fermi surface.", "The k-points can move a metal's low modes far: in our tests a denser mesh raised one by half in one metal, and made a large imaginary one real in another.", "A negative frequency is an imaginary one.", "Wavevectors q are in the reciprocal axes of the conventional cell.", "The values leave out spin–orbit coupling."], "caution": "Some of these results are doubtful; see the notes after them.", "structure": {"cell": {"a": 6.021, "c": 12.019}, "sites": [["Hg", "8d", 0.2647, 0.25, 0.125], ["Se", "4a", 0, 0, 0], ["S", "4b", 0, 0, 0.5]], "relaxed_in": "r²SCAN+rVV10", "starting_structure": "a calculated one from the Alexandria database"}, "values": {"has_imaginary_modes": null, "highest_frequency_cm-1": 269, "optical_frequencies_at_gamma_cm-1": [8, 8, 21, 21, 30, 30, 91, 91, 99, 130, 132, 132, 172, 172, 173, 231, 231, 233, 261, 261, 267], "frequencies_at_zone_boundary_cm-1": {"q = (0, 0, 1)": [7, 7, 9, 9, 21, 21, 23, 23, 71, 71, 98, 98, 157, 157, 160, 160, 168, 168, 243, 243, 247, 247, 258, 258], "q = (1/2, 1/2, 0)": [17, 17, 17, 17, 20, 20, 31, 31, 82, 82, 88, 88, 150, 150, 158, 158, 166, 166, 230, 230, 249, 249, 263, 263], "q = (1/2, 0, 1/2)": [18, 18, 22, 23, 26, 28, 29, 32, 74, 76, 87, 91, 148, 157, 161, 169, 170, 172, 230, 238, 248, 258, 261, 269]}, "dispersion_cm-1": {"(ζ, 0, 0)": {"ζ = 0": [0, 0, 0, 8, 8, 21, 21, 30, 30, 91, 91, 99, 130, 132, 132, 172, 172, 173, 231, 231, 233, 261, 261, 267], "ζ = 1/4*": [-6, -1, 18, 21, 22, 25, 28, 31, 41, 90, 90, 96, 139, 142, 149, 169, 171, 172, 230, 233, 235, 261, 264, 267], "ζ = 1/2*": [-9, 18, 20, 27, 28, 28, 30, 34, 69, 81, 83, 93, 151, 157, 158, 169, 169, 174, 233, 239, 242, 259, 264, 268], "ζ = 3/4*": [-11, 11, 18, 21, 26, 28, 30, 32, 71, 73, 89, 96, 156, 158, 158, 164, 168, 173, 241, 242, 246, 252, 259, 263], "ζ = 1": [7, 7, 9, 9, 21, 21, 23, 23, 71, 71, 98, 98, 157, 157, 160, 160, 168, 168, 243, 243, 247, 247, 258, 258]}, "(ζ, ζ, 0)": {"ζ = 0": [0, 0, 0, 8, 8, 21, 21, 30, 30, 91, 91, 99, 130, 132, 132, 172, 172, 173, 231, 231, 233, 261, 261, 267], "ζ = 1/8*": [5, 10, 12, 15, 20, 22, 27, 30, 31, 91, 91, 97, 135, 137, 142, 170, 171, 172, 231, 232, 233, 261, 263, 267], "ζ = 1/4*": [9, 12, 16, 18, 25, 26, 31, 31, 51, 89, 89, 94, 145, 145, 158, 167, 168, 170, 228, 234, 235, 260, 264, 267], "ζ = 3/8*": [11, 15, 18, 19, 23, 25, 27, 34, 69, 88, 88, 90, 149, 150, 160, 163, 165, 166, 229, 233, 242, 255, 263, 266], "ζ = 1/2": [17, 17, 17, 17, 20, 20, 31, 31, 82, 82, 88, 88, 150, 150, 158, 158, 166, 166, 230, 230, 249, 249, 263, 263]}, "(0, 0, ζ)": {"ζ = 0": [0, 0, 0, 8, 8, 21, 21, 30, 30, 91, 91, 99, 130, 132, 132, 172, 172, 173, 231, 231, 233, 261, 261, 267], "ζ = 1/4*": [-11, -11, 16, 16, 21, 21, 21, 26, 29, 91, 93, 97, 134, 134, 136, 171, 171, 173, 232, 232, 235, 260, 260, 267], "ζ = 1/2*": [-9, -9, 15, 16, 16, 24, 24, 26, 41, 89, 94, 96, 142, 142, 149, 168, 168, 173, 234, 234, 240, 257, 257, 267], "ζ = 3/4*": [-3, 6, 6, 17, 17, 20, 25, 25, 58, 82, 96, 98, 151, 151, 161, 165, 165, 172, 239, 239, 248, 252, 252, 264], "ζ = 1": [7, 7, 9, 9, 21, 21, 23, 23, 71, 71, 98, 98, 157, 157, 160, 160, 168, 168, 243, 243, 247, 247, 258, 258]}}, "density_of_states": {"bin_width_cm-1": 20, "percent_of_modes": [11, 21, 1, 4, 12, 0, 1, 11, 14, 0, 0, 9, 8, 8], "percent_imaginary": 1.1}, "mean_frequency_cm-1": null, "zero_point_energy_meV_per_atom": null, "vibrational_entropy_J_per_K_mol_atoms": null, "isochoric_heat_capacity_J_per_K_mol_atoms": null}, "ground_state": {"method": "r²SCAN+rVV10", "program": "our DFT code", "energy_above_hull_meV_per_atom": 35, "magnetic_order": "none"}, "notes_on_the_results": {"notes": ["The force constants are from frozen waves at 4 distinct wavevectors, on a superlattice that is at least 12 Å across. The softest waves were calculated again with more k-points. 2 further waves were calculated apart, and the interpolation doesn't use them.", "It isn't settled whether any mode is imaginary. Although no mode is imaginary at the wavevectors that were calculated, the interpolation makes 1.1% of the modes between them imaginary, down to 11i cm⁻¹. Calculated directly at q = (1/3, 0, 1), where it gave 11i, the lowest mode is 16 cm⁻¹. At its other dips, calculated directly, the lowest mode is 11 cm⁻¹ at q = (0, 0, 2/5) and 17 cm⁻¹ at q = (2/5, 0, 0). The interpolation dips at q = (1/5, 1/5, 4/5) too, where there is no direct result.", "The zone's boundary is listed only where a wave doubles the cell. The softest mode there has 89% of its kinetic energy on Hg, and moves the atoms mostly along c. Hg moves furthest.", "The sums over the modes don't count as values, since they need every mode to be real, which is in doubt. With every imaginary mode, which is 1.1% of all, taken as a real one of the same size, the sums over the zone give a mean frequency of 123 cm⁻¹, a zero-point energy of 22.9 meV per atom, and at 298 K an entropy of 49.5 and a heat capacity of 23.9 J/(K·mol of atoms). The lowest gap in the spectrum runs from 99 to 130 cm⁻¹.", "It's calculated as a metal, without LO–TO splitting, so if the real crystal has a gap, the top of each band of modes may be too low.", "The dispersion's lines are in the reciprocal axes of the conventional cell, and run from Γ up to the wave that doubles the primitive cell. A point with * is interpolated, which is least sure for the lowest branches, and can make a real mode imaginary. Here the interpolation may well make the lowest modes too soft.", "The remaining notes are on the crystal's structure and ground state.", "The ground state's bands, in r²SCAN+rVV10, touch or overlap only slightly, and that functional can close a real gap."]}, "run_times": {"this_property": ["Our DFT code, r²SCAN+rVV10 single point, 2 runs (8 atoms): 20 s (400 k-points) and 36 s (8×8×8 k-mesh) on 4 vCPUs (AMD EPYC).", "Our DFT code, r²SCAN+rVV10 single point, 79 runs: from 21 s (8 atoms, 1,024 k-points) to 5.2 min (40 atoms, 80 k-points) on 16 vCPUs (AMD EPYC), summing to 2.3 h.", "phonopy, phonon spectrum and thermal properties from given force constants (8 atoms): 2 s on 4 vCPUs (AMD EPYC).", "phonopy, phonon density of states from given force constants (8 atoms): 2 s on 4 vCPUs (AMD EPYC).", "phonopy, phonon dispersion from given force constants (8 atoms): 2 s on 4 vCPUs (AMD EPYC).", "Together these used 37 vCPU-hours."]}}